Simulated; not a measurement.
{"formula": "Rb2Hg2TeO6", "space_group": "C2/m", "property": "relaxed structure and formation energy", "method": {"name": "r²SCAN", "program": "our DFT code", "known_error": "On oxides and halides in our tests, it missed measured formation enthalpies by 0.07 eV per atom and volumes by 1% on average. Its competing phases and elements may have used any of our builds. Put on one zero, their energies agreed within 0.13 meV per atom in nine of ten, but about one magnetic run in fifty ended in another state."}, "notes": ["A learned potential took the relaxation's first steps, and DFT finished it. No distortion of lower symmetry was looked for, except any that an order of spins or orbitals brings, so the crystal may be unstable against one.", "The values with spin–orbit coupling rest on a further run, with no atom moved. All the others leave it out. In our tests on six compounds, our DFT code and VASP differed by 0.01 eV per atom on average in the coupling's effect on the formation energy.", "The hull is built from a list of measured and predicted phases of these elements, in the same method. Most of those were relaxed by a learned potential and then loosely by DFT, which in a few left the potential's cell as it was.", "A label such as O1 counts that element's sites, in the structure's order.", "Our list of phases has no other structure of this formula, so none was compared."], "structure": {"cell": {"a": 6.096, "b": 9.862, "c": 6.935, "beta": 112.34}, "sites": [["Rb", "4g", 0, 0.1803, 0], ["Hg", "4h", 0, 0.3322, 0.5], ["Te", "2c", 0, 0, 0.5], ["O", "4i", 0.2191, 0, 0.3492], ["O", "8j", 0.1906, 0.1406, 0.685]], "relaxed_in": "r²SCAN", "before_relaxation": {"source": "a guess, made by putting other elements into a known structure and scaling its cell", "space_group": "C2/m", "cell": {"a": 5.996, "b": 10.079, "c": 7.042, "beta": 108.77}, "sites": [["Rb", "4g", 0, 0.1765, 0], ["Hg", "4h", 0, 0.3355, 0.5], ["Te", "2c", 0, 0, 0.5], ["O", "4i", 0.2179, 0, 0.3325], ["O", "8j", 0.2017, 0.1434, 0.6717]]}}, "values": {"formation_energy_eV_per_atom": -1.078, "energy_above_hull_meV_per_atom": 34, "cohesive_energy_eV_per_atom": 3.05, "band_gap_eV": 1.0, "gap_is_direct": true, "least_direct_gap_eV": 1.0, "density_g_per_cm3": 6.85, "volume_Å3_per_atom": 17.53, "magnetic_order": "none", "formation_energy_with_spin_orbit_eV_per_atom": -1.067, "band_gap_with_spin_orbit_eV": 0.98, "least_direct_gap_with_spin_orbit_eV": 0.98, "dimensions_of_bonding": 3, "is_polar": false, "nearest_neighbours_Å": {"Te–O": 1.95, "Hg–O": 2.32, "Rb–O": 2.86}, "neighbours": {"Rb": "6 O (2 at 2.86, 2 at 2.88 and 2 at 2.89 Å)", "Hg": "6 O (2 at 2.32, 2 at 2.33 and 2 at 2.67 Å)", "Te": "6 O (4 at 1.95 and 2 at 1.98 Å) [TeO₆ octahedron]", "O1": "1 Te at 1.98 Å, 2 Hg at 2.32 Å and 2 Rb at 2.89 Å", "O2": "1 Te at 1.95 Å, 2 Hg at 2.33 and 2.67 Å and 2 Rb at 2.86 and 2.88 Å"}, "shortest_distances_of_other_pairs_Å": {"Hg–Hg": 3.31, "Rb–Rb": 3.34, "Rb–Hg": 3.65}, "lowest_mixture_of_other_formulas": [{"formula": "Rb2TeO4", "space_group": "P4_122", "share_of_atoms": 0.636, "formation_energy_eV_per_atom": -1.517, "structure_is_by_analogy": true}, {"formula": "HgO", "space_group": "Pnma", "share_of_atoms": 0.364, "formation_energy_eV_per_atom": -0.403, "structure_is_from": "the Materials Project"}], "energy_above_that_mixture_meV_per_atom": 34}, "notes_on_the_results": {"notes": ["Through its 6 O, Hg shares edges with 3 Hg and 3 Te. Through its 6 O, Te shares edges with 6 Hg. That count leaves out Rb.", "The formation energy is relative to bcc Rb, solid Hg, trigonal Te and O₂ molecules.", "No moments survive from a start with parallel spins.", "The band gap is direct, at Γ.", "At its size, the gap in r²SCAN is typically 20 to 40% too narrow, by our tests, and can be under half the real one."]}, "run_times": {"relaxation_and_ground_state": ["The learned potential PET-MAD, first guess at the structure, which DFT may not use (11 atoms): 11 s on 4 vCPUs (Intel Xeon).", "Our DFT code, r²SCAN single point, 3 runs (11 atoms): from 10 s (32 k-points) to 34 s (192 k-points) on 4 vCPUs (Intel Xeon), summing to 66 s.", "Our DFT code, r²SCAN relaxation (11 atoms, 48 k-points, 6 steps): 24 s on 4 vCPUs (Intel Xeon).", "Our DFT code, r²SCAN single point with band energies (11 atoms, 63 k-points, bands at 118 k-points): 10 s on 16 vCPUs (Intel Xeon).", "Our DFT code, r²SCAN single point with band energies (11 atoms, 63 k-points, bands at 5 k-points): 15 s on 4 vCPUs (Intel Xeon).", "Our DFT code, r²SCAN+SOC single point with band energies (11 atoms, 32 k-points, bands at 9 k-points): 9 s on 16 vCPUs (Intel Xeon).", "Together these used 13 vCPU-minutes."]}}